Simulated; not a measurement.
{"formula": "Ba2HfZrN4", "space_group": "P4mm", "property": "piezoelectric response", "method": {"name": "r²SCAN, from the Berry phases and stresses of strained cells, the Born charges and the vibrations at Γ, at 0 K", "program": "dft", "known_error": "In our tests of r²SCAN on three crystals like wurtzite, d₃₃ was 2 to 20% from the measured one, and a soft crystal's coefficients, or those whose electrons' and atoms' parts largely cancel, can be much further off."}, "notes": ["The coefficients are the independent ones of one domain, in Voigt's notation, with x along a and y in the plane of a and b. e is for a held strain, and d for a free crystal. Both change sign in the inverted crystal.", "The values leave out spin–orbit coupling.", "The remaining notes are on the crystal's structure and ground state.", "The gap in r²SCAN is typically 20 to 30% too narrow, by our tests."], "caution": "Some of these results are doubtful; see the notes after them.", "structure": {"cell": {"a": 4.15, "c": 8.404}, "sites": [["Ba", "1a", 0, 0, 0], ["Ba", "1b", 0.5, 0.5, 0.3034], ["Hf", "1a", 0, 0, 0.5603], ["Zr", "1b", 0.5, 0.5, 0.7336], ["N", "1a", 0, 0, 0.3248], ["N", "1b", 0.5, 0.5, 0.9701], ["N", "2c", 0.5, 0, 0.6427]], "relaxed_in": "r²SCAN", "starting_structure": "a calculated one from the Open Quantum Materials Database"}, "values": {"largest_longitudinal_e_C_per_m2": 0.15, "largest_longitudinal_d_pC_per_N": 1.1, "largest_shear_d_pC_per_N": 1.0, "size_of_hydrostatic_d_pC_per_N": 1.0, "largest_longitudinal_g_mV_m_per_N": 5.9, "largest_thickness_coupling_k2_percent": 0.1, "largest_shear_thickness_coupling_k2_percent": 0.0, "largest_clamped_film_e31f_C_per_m2": 0.01, "largest_harvesting_figure_GPa": 0.0, "e_C_per_m2": {"e15": 0.04, "e31": 0.07, "e33": 0.15}, "d_pC_per_N": {"d15": 1.0, "d31": 0.0, "d33": 1.1}, "elastic_constants_GPa": {"C11": 168, "C12": 121, "C13": 73.6, "C33": 138, "C44": 36.1, "C66": 106}}, "ground_state": {"method": "r²SCAN", "program": "dft", "energy_above_hull_meV_per_atom": 0, "magnetic_order": "none"}, "notes_on_the_results": {"notes": ["The longitudinal e is largest in size along c, at +0.15 C/m². Of that, −0.08 comes from the electrons with the atoms held, and +0.23 from the atoms' shifts, to which the vibration at 105 cm⁻¹ (56% Ba, 24% Hf and 12% N, by kinetic energy) gives +0.17.", "A plate's most nearly longitudinal thickness vibration has a coupling k² of up to 0.1%, with the plate's normal along c. Along it, the static permittivity with the cell held is 21.0, and the stiffness against stretching is 138 GPa. A shear thickness vibration's k² is under 0.1% in any cut.", "In a film that its substrate holds in the plane, the transverse coefficient e₃₁,f, which is the charge on its faces for a stretch in the plane, is up to 0.01 C/m² in size, with the film's normal along c. The harvesting figure e₃₁,f²/ε is under 0.1 GPa.", "In size, the largest longitudinal d is 1.1 pC/N, along c. The largest voltage coefficient g of a plate with electrodes on its faces, which is d over the free crystal's permittivity, both along its normal, is 5.9 mV m/N, along c. The largest shear coefficient of any cut is 1.0 pC/N in size, with the field along any direction normal to c, and the shear in a plane that contains the field. The hydrostatic coefficient, which is the polarisation that an equal pressure on all sides gives, is 1.0 pC/N in size. For a field along the polar axis, in whichever sense gives the larger result, the least of the three principal strain coefficients is 0.0 pC/N. That is no further from zero than its error of 0.8 pC/N, so its sign isn't settled."]}, "run_times": {"this_property": ["r²SCAN DFPT Γ-point phonons, permittivity and Born charges with their ground state (8 atoms, 100 k-points, further k-points of its own for the field's response): 31 s on 16 vCPUs (AMD EPYC).", "r²SCAN single point with Berry-phase polarisation, 5 runs (8 atoms, 256 k-points): 17 to 25 s each on 4 vCPUs (AMD EPYC), summing to 1.8 min.", "Together these used 15 vCPU-minutes."]}}